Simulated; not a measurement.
{"formula": "CdZnS2", "space_group": "Cm", "property": "infrared spectrum", "method": {"name": "r²SCAN, from the harmonic vibrations at Γ and the Born charges", "program": "dft", "known_error": "In our tests of r²SCAN on 200 measured infrared and Raman lines of 41 crystals, half of the frequencies were within 1.6% and nine in ten within 7%, soft ones worst, but no intensity was compared with a measurement."}, "notes": ["By symmetry, the optical modes are 14A′ + 7A″, seen in both Raman and infrared spectra.", "Only a few kinds of bond are examined in naming a mode's motion, so it may also stretch others.", "The lines are at their harmonic, transverse frequencies. Stability away from Γ wasn't calculated. Intensities are areas, averaged over directions and for a mole of the formula as it's written. A relative one has the largest as 100. Brackets give the direction of the field that is absorbed. Only the main shares of the kinetic energy are given.", "The remaining notes are on the crystal's structure and ground state.", "The gap in r²SCAN is typically 20 to 30% too narrow, by our tests."], "caution": "Some of these results are doubtful; see the notes after them.", "structure": {"cell": {"a": 13.169, "b": 3.954, "c": 6.942, "beta": 99.64}, "sites": [["Cd", "2a", 0, 0, 0], ["Cd", "2a", 0.2431, 0, 0.7322], ["Zn", "2a", 0.4918, 0, 0.4828], ["Zn", "2a", 0.7483, 0, 0.245], ["S", "2a", 0.1955, 0, 0.0718], ["S", "2a", 0.4381, 0, 0.7856], ["S", "2a", 0.6717, 0, 0.5258], ["S", "2a", 0.9286, 0, 0.3181]], "relaxed_in": "r²SCAN", "starting_structure": "a calculated one from the Alexandria database"}, "values": {"infrared_active_lines": 21, "strongest_line_cm-1": 253, "its_intensity_km_per_mol": 356, "total_intensity_km_per_mol": 1118, "highest_polar_longitudinal_frequency_cm-1": 331, "lines": [{"frequency_cm-1": 45, "symmetry": "A″ (∥ b)", "relative_intensity": 0, "raman_active": true, "kinetic_energy": "Cd 81%, S 16%"}, {"frequency_cm-1": 53, "symmetry": "A′ (⊥ b)", "relative_intensity": 0, "raman_active": true, "kinetic_energy": "Cd 61%, Zn 21%, S 19%"}, {"frequency_cm-1": 67, "symmetry": "A″ (∥ b)", "relative_intensity": 0, "raman_active": true, "kinetic_energy": "Zn 45%, Cd 38%, S 17%"}, {"frequency_cm-1": 77, "symmetry": "A″ (∥ b)", "relative_intensity": 0, "raman_active": true, "kinetic_energy": "Zn 76%, S 20%"}, {"frequency_cm-1": 83, "symmetry": "A′ (⊥ b)", "relative_intensity": 0, "raman_active": true, "kinetic_energy": "Cd 67%, Zn 22%"}, {"frequency_cm-1": 89, "symmetry": "A′ (⊥ b)", "relative_intensity": 0, "raman_active": true, "kinetic_energy": "Zn 51%, Cd 35%"}, {"frequency_cm-1": 152, "symmetry": "A′ (⊥ b)", "relative_intensity": 1, "raman_active": true, "kinetic_energy": "Cd 53%, Zn 40%"}, {"frequency_cm-1": 162, "symmetry": "A′ (⊥ b)", "relative_intensity": 0, "raman_active": true, "kinetic_energy": "Zn 58%, Cd 35%"}, {"frequency_cm-1": 177, "symmetry": "A′ (⊥ b)", "relative_intensity": 0, "raman_active": true, "kinetic_energy": "Zn 78%, Cd 17%"}, {"frequency_cm-1": 241, "symmetry": "A″ (∥ b)", "relative_intensity": 98, "raman_active": true, "kinetic_energy": "S 74%"}, {"frequency_cm-1": 247, "symmetry": "A′ (⊥ b)", "relative_intensity": 91, "raman_active": true, "kinetic_energy": "S 74%"}, {"frequency_cm-1": 253, "symmetry": "A′ (⊥ b)", "relative_intensity": 100, "raman_active": true, "kinetic_energy": "S 71%, Zn 21%", "motion": "stretches Zn–S"}, {"frequency_cm-1": 257, "symmetry": "A″ (∥ b)", "relative_intensity": 0, "raman_active": true, "kinetic_energy": "S 83%"}, {"frequency_cm-1": 265, "symmetry": "A′ (⊥ b)", "relative_intensity": 6, "raman_active": true, "kinetic_energy": "S 82%"}, {"frequency_cm-1": 273, "symmetry": "A″ (∥ b)", "relative_intensity": 6, "raman_active": true, "kinetic_energy": "S 82%", "motion": "stretches Zn–S"}, {"frequency_cm-1": 276, "symmetry": "A″ (∥ b)", "relative_intensity": 0, "raman_active": true, "kinetic_energy": "S 81%, Zn 17%", "motion": "stretches Zn–S"}, {"frequency_cm-1": 283, "symmetry": "A′ (⊥ b)", "relative_intensity": 0, "raman_active": true, "kinetic_energy": "S 91%"}, {"frequency_cm-1": 293, "symmetry": "A′ (⊥ b)", "relative_intensity": 5, "raman_active": true, "kinetic_energy": "S 87%", "motion": "stretches Zn–S"}, {"frequency_cm-1": 314, "symmetry": "A′ (⊥ b)", "relative_intensity": 2, "raman_active": true, "kinetic_energy": "S 91%", "motion": "stretches Zn–S"}, {"frequency_cm-1": 318, "symmetry": "A′ (⊥ b)", "relative_intensity": 3, "raman_active": true, "kinetic_energy": "S 93%", "motion": "stretches Zn–S"}, {"frequency_cm-1": 322, "symmetry": "A′ (⊥ b)", "relative_intensity": 0, "raman_active": true, "kinetic_energy": "S 95%", "motion": "stretches Zn–S"}]}, "ground_state": {"method": "r²SCAN", "program": "dft", "energy_above_hull_meV_per_atom": 14, "magnetic_order": "none"}, "notes_on_the_results": {"notes": ["The second strongest line, at 241 cm⁻¹, is 98% as strong as the strongest, so a small error could make them change places.", "The Born charges, as means over directions and each element's atoms, are 2.16 for Cd, 2.05 for Zn and −2.10 for S.", "The remaining notes are on the crystal's structure and ground state.", "Another structure of this formula, one built by analogy in space group I-42d, lies 6 meV per atom below the crystal."]}, "run_times": {"this_property": ["r²SCAN DFPT Γ-point phonons, permittivity and Born charges with their ground state (8 atoms, 80 k-points, further k-points of its own for the field's response): 95 s on 16 vCPUs (Intel Xeon)."]}}